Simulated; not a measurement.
{"title": "Pt dissolved in TaSi₂", "series": ["Guests in TaSi₂, between the sites", "Guests in TaSi₂, on the Si site", "Guests in TaSi₂, on the Ta site", "Pt in silicides, between the sites", "Pt in silicides, on a metal's site", "Pt in silicides, on a non-metal's site"], "method": "Plane-wave PAW DFT in our DFT code, in a neutral periodic cell of the ideal crystal, of fixed size, at 0 K, with no zero-point energy or spin–orbit coupling. The learned potential PET-OMat-S 1.0 proposed starting structures, and gives none of the values. r²SCAN relaxed them with quicker settings: a 2×2×2 k-mesh, a smearing of 0.2 eV, coarser grids, larger cores for a host's late metals, and plane waves that fade out around 390 eV. r²SCAN's energies are single points at those structures, on a 5×5×5 mesh (interpolated from a coarser one) with that cutoff at 570 eV and a search for lower electronic and magnetic states, and are extrapolated from a smearing of 0.1 eV to none. PBEsol, RPBE and optB86b-vdW gave single points on the coarse mesh, with spin only where r²SCAN has moments and with those structures stretched to each one's own lattice, and take r²SCAN's correction for the mesh. Tantalum has 13 valence electrons.", "definitions": "A solution energy is that of putting one guest atom in the crystal, and is positive where that costs energy. The guest comes from face-centred cubic Pt. A removed host atom goes to a reservoir at either of two limits. Each is where the host meets that pure element (body-centred cubic Ta; diamond-cubic Si) or, if that comes first, where the other element's vacancies cost nothing. Each method has its own limits, which are named as in r²SCAN. These are outer bounds, which ignore antisites, the host's other compounds and any that the guest would form. A relaxation volume is by how much the defect would swell the crystal at a fixed shape (which the bulk modulus also assumes), from the cell's pressure. The strain energy is roughly what that swelling would take off the solution energy, and hasn't been taken off. A route's highest saddle includes the making of any vacancy, and so is its activation energy in equilibrium, along its easiest direction. Routes and sites that aren't listed aren't compared, and may be lower.", "known_errors": "These solution energies haven't been checked against measurements. Interstitials' barriers in compounds haven't been checked against measurements. In compounds, activation energies were on average 51% off the measured ones, and 9 of 10 were too high. That misses our mark for the values. In tests, a final mesh 1.6 times as dense moved 9 solution energies by 0.03 eV on average (0.9% of their size, and 0.06 eV at most). Cells of twice the size moved 15 solution energies by 0.05 eV on average (1.4% of their size, and 0.19 eV at most). VASP in our DFT code's place moved 9 solution energies by 0.01 eV on average (0.3% of their size, and 0.03 eV at most).", "doubts": ["Some of these results are doubtful; see the notes after them."], "host": {"name": "TaSi₂", "structure": "CrSi₂ type", "space_group": "P6_222 (180)", "r²SCAN lattice constants, Å": [4.777, 4.777, 6.556], "r²SCAN bulk modulus, GPa": 196, "supercell": "162 sites, at least 13.11 Å from their images", "formation energy, eV per atom": {"r²SCAN": -0.46, "PBEsol": -0.58, "RPBE": -0.44, "optB86b-vdW": -0.45}, "r²SCAN mean Bader charges, e": {"Ta": 0.94, "Si": -0.47}, "r²SCAN chemical potentials, in eV from the pure elements'": {"Ta-rich": {"Ta": 0.0, "Si": -0.69}, "Si-rich": {"Ta": -1.38, "Si": 0.0}}}, "sites": {"on the Ta site": {"solution energy, eV": {"against pure Ta": {"r²SCAN": 2.07, "PBEsol": 1.81, "RPBE": 1.81, "optB86b-vdW": 1.83}, "Ta-rich": {"r²SCAN": 2.07, "PBEsol": 1.81, "RPBE": 1.81, "optB86b-vdW": 1.83}, "Si-rich": {"r²SCAN": 0.69, "PBEsol": 0.06, "RPBE": 0.47, "optB86b-vdW": 0.47}}, "agreement": "r²SCAN, PBEsol, RPBE and optB86b-vdW put its value against pure Ta from 1.81 to 2.07 eV, a spread of 13% of r²SCAN's value.", "in r²SCAN": {"guest's nearest atoms' distances, Å": {"Si": [2.6, 2.61, 2.61, 2.61, 2.77, 2.77, 2.78, 2.78, 2.94, 2.94], "Ta": [3.23, 3.24, 3.24, 3.24]}, "guest's Bader charge, e": -1.05, "guest's Bader volume, Å³": 19.6, "guest's moment, μB": 0.0, "relaxation volume, Å³": -1.3, "those distances in the perfect crystal, Å": {"Si": [2.6, 2.6, 2.6, 2.6, 2.72, 2.72, 2.72, 2.72, 2.83, 2.83], "Ta": [3.24, 3.24, 3.24, 3.24]}, "guest's distance from the site, Å": 0.01, "largest move of a host atom, Å": 0.11, "strain energy of the fixed cell, eV": 0.0, "atoms around the guest (x y z from it, Å)": "Si -1.21 0.64 -2.21; Si -1.21 -0.64 2.22; Si 1.23 -0.64 -2.21; Si 1.23 0.64 2.22; Si -2.41 1.35 0.03; Si -2.42 -1.35 -0.03; Si 2.43 -1.35 0.03; Si 2.43 1.35 -0.03; Si 0.01 -2.94 0.00; Si 0.01 2.94 0.00; Ta -1.19 -2.07 -2.18; Ta -1.19 2.07 2.19; Ta 1.20 2.07 -2.18; Ta 1.21 -2.07 2.19"}}, "on the Si site": {"solution energy, eV": {"against pure Si": {"r²SCAN": 0.46, "PBEsol": 0.58, "RPBE": 0.33, "optB86b-vdW": 0.39}, "Ta-rich": {"r²SCAN": -0.23, "PBEsol": -0.3, "RPBE": -0.34, "optB86b-vdW": -0.29}, "Si-rich": {"r²SCAN": 0.46, "PBEsol": 0.58, "RPBE": 0.33, "optB86b-vdW": 0.39}}, "agreement": "r²SCAN, PBEsol, RPBE and optB86b-vdW put its value against pure Si from 0.33 to 0.58 eV, a spread of 54% of r²SCAN's value.", "in r²SCAN": {"guest's nearest atoms' distances, Å": {"Si": [2.51, 2.52, 2.58, 2.7, 2.7, 3.17, 3.17], "Ta": [2.7, 2.7, 2.81, 2.81, 2.87]}, "guest's Bader charge, e": -1.39, "guest's Bader volume, Å³": 18.6, "guest's moment, μB": 0.0, "relaxation volume, Å³": 5.9, "those distances in the perfect crystal, Å": {"Si": [2.55, 2.55, 2.62, 2.83, 2.83, 3.15, 3.15], "Ta": [2.6, 2.6, 2.72, 2.72, 2.83]}, "guest's distance from the site, Å": 0.04, "largest move of a host atom, Å": 0.11, "strain energy of the fixed cell, eV": 0.01, "atoms around the guest (x y z from it, Å)": "Si -1.15 0.62 2.15; Si -0.03 -1.31 -2.15; Si -2.23 -1.29 0.00; Si 0.09 2.69 0.02; Si 2.38 -1.27 -0.01; Ta 0.01 1.43 -2.29; Ta 1.25 -0.71 2.29; Ta -2.43 1.41 -0.01; Ta 0.01 -2.81 0.01; Ta 2.49 1.43 0.00; Si -2.30 -0.02 -2.18; Si -1.17 -1.98 2.18; Si 2.45 0.00 -2.18; Si 1.23 2.12 2.19"}}, "added, as an interstitial": {"solution energy, eV": {"r²SCAN": 2.65, "PBEsol": 2.78, "RPBE": 2.53, "optB86b-vdW": 2.59}, "agreement": "r²SCAN, PBEsol, RPBE and optB86b-vdW put it from 2.53 to 2.78 eV, a spread of 9% of r²SCAN's value.", "in r²SCAN": {"form": "The guest lies off the sites, 1.71 Å from the nearest.", "guest's nearest atoms' distances, Å": {"Si": [2.22, 2.22, 2.22, 2.22], "Ta": [2.74, 2.74, 2.74, 2.74]}, "guest's Bader charge, e": -3.06, "guest's Bader volume, Å³": 22.4, "guest's moment, μB": 0.0, "relaxation volume, Å³": 26.8, "atoms around the guest (x y z from it, Å)": "Si -1.36 1.09 -1.37; Si 1.36 -1.09 -1.37; Si -1.36 -1.10 1.37; Si 1.36 1.10 1.37; Ta 1.20 -2.18 1.14; Ta -1.19 2.18 1.14; Ta 1.20 2.18 -1.15; Ta -1.20 -2.18 -1.15", "strain energy of the fixed cell, eV": 0.19}}}, "compared": {"Ta-rich": {"lowest of these sites": {"r²SCAN": "Si site", "PBEsol": "Si site", "RPBE": "Si site", "optB86b-vdW": "Si site"}, "each route's highest saddle over the guest on its lowest site, eV": {"as an interstitial": {"r²SCAN": 4.72, "PBEsol": 4.75, "RPBE": 4.54, "optB86b-vdW": 4.58}, "by Ta vacancies": {"r²SCAN": 11.12, "PBEsol": 10.74, "RPBE": 10.2, "optB86b-vdW": 10.37}, "by Si vacancies": {"r²SCAN": 2.11, "PBEsol": 2.37, "RPBE": 2.0, "optB86b-vdW": 2.15}}, "lowest of these routes": {"r²SCAN": "by Si vacancies", "PBEsol": "by Si vacancies", "RPBE": "by Si vacancies", "optB86b-vdW": "by Si vacancies"}}, "Si-rich": {"lowest of these sites": {"r²SCAN": "Si site", "PBEsol": "Ta site", "RPBE": "Si site", "optB86b-vdW": "Si site"}, "each route's highest saddle over the guest on its lowest site, eV": {"as an interstitial": {"r²SCAN": 4.03, "PBEsol": 4.39, "RPBE": 3.87, "optB86b-vdW": 3.9}, "by Ta vacancies": {"r²SCAN": 7.68, "PBEsol": 6.9, "RPBE": 6.86, "optB86b-vdW": 6.97}, "by Si vacancies": {"r²SCAN": 2.8, "PBEsol": 3.76, "RPBE": 2.67, "optB86b-vdW": 2.83}}, "lowest of these routes": {"r²SCAN": "by Si vacancies", "PBEsol": "by Si vacancies", "RPBE": "by Si vacancies", "optB86b-vdW": "by Si vacancies"}}}, "notes_on_the_results": {"doubts": ["The route by Ta vacancies has doubts, which its own record lists."]}, "run_times": ["r²SCAN relaxation of the perfect supercell, in our DFT code (162 atoms): 145 s on 16 vCPUs (AMD EPYC).", "r²SCAN single points at the full cutoff, on the fine mesh with a search for lower electronic states, and on the coarse mesh, in our DFT code, 6 runs (162 to 163 atoms): 480 to 1,147 s each on 32 vCPUs (AMD EPYC, Intel Xeon).", "single points in PBEsol, RPBE, optB86b-vdW, in our DFT code, 4 runs (162 to 163 atoms): 385 to 647 s each on 8 vCPUs (AMD EPYC).", "relaxations of a reference crystal or molecule in each functional, in our DFT code, 8 runs (1 to 9 atoms): 11 to 128 s each on 8 vCPUs (AMD EPYC).", "a search for single sites' forms with the learned potential PET-OMat-S 1.0, which only proposes structures, 2 runs (162 atoms): 61 to 192 s each on 4 vCPUs (AMD EPYC).", "r²SCAN relaxations of one site, in our DFT code, 2 runs (162 atoms): 199 to 240 s each on 8 vCPUs (AMD EPYC).", "a search for forms and paths with the learned potential PET-OMat-S 1.0, which only proposes structures (163 atoms): 1,601 s on 8 vCPUs (AMD EPYC).", "a stretch of the search for the lowest path, which is many r²SCAN relaxations and elastic bands, in our DFT code, 4 runs (163 atoms): 970 to 3,661 s each on 16 vCPUs (AMD EPYC)."]}